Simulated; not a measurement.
{"formula": "In3Ga3Sn", "space_group": "P6_3/m", "property": "relaxed structure and formation energy", "method": {"name": "r²SCAN", "program": "dft", "known_error": "On alloys and other crystals with few anions or none in our tests, it missed measured formation enthalpies by 0.05 eV per atom and volumes by 1.5% on average. Its competing phases and elements may have used any of our builds. Put on one zero, their energies agreed within 0.13 meV per atom in nine of ten, but about one magnetic run in fifty ended in another state."}, "notes": ["DFT took every step of the relaxation. No distortion of lower symmetry was looked for, except any that an order of spins or orbitals brings, so the crystal may be unstable against one.", "The values with spin–orbit coupling rest on a further run, with no atom moved. All the others leave it out.", "The hull is built from a list of measured and predicted phases of these elements, in the same method. Most of those were relaxed by a learned potential and then loosely by DFT, which in a few left the potential's cell as it was.", "The states at the Fermi level are averaged over about 0.1 eV.", "The formation energy is relative to tetragonal In, α-Ga and grey Sn.", "Our list of phases has no other structure of this formula, so none was compared.", "r²SCAN puts grey tin, the reference for Sn, about 0.1 eV per atom too far below white tin, the metal (against the real difference in Mehl et al., arXiv:2010.07168). So a metal's formation energy can be about 0.1 eV too high for each Sn atom, as our fit to measured intermetallics also finds, with a wide scatter. That changes its energy above the hull only where elemental Sn is a competing phase."], "caution": "Some of these results are doubtful; see the notes after them.", "structure": {"cell": {"a": 8.468, "c": 5.243}, "sites": [["In", "6h", 0.4496, 0.0904, 0.25], ["Ga", "6h", 0.0435, 0.8329, 0.25], ["Sn", "2c", "1/3", "2/3", 0.25]], "relaxed_in": "r²SCAN", "before_relaxation": {"source": "a calculated one from the Alexandria database", "space_group": "P6_3/m", "cell": {"a": 8.559, "c": 5.297}, "sites": [["In", "6h", 0.4539, 0.0929, 0.25], ["Ga", "6h", 0.0445, 0.8265, 0.25], ["Sn", "2c", "1/3", "2/3", 0.25]]}}, "values": {"formation_energy_eV_per_atom": 0.136, "energy_above_hull_meV_per_atom": 136, "cohesive_energy_eV_per_atom": 2.57, "band_gap_eV": 0.0, "states_at_fermi_level_per_eV_per_atom": 0.44, "unenhanced_sommerfeld_coefficient_mJ_per_K2_per_mol_of_atoms": 1.03, "density_g_per_cm3": 6.86, "volume_Å3_per_atom": 23.26, "magnetic_order": "none", "formation_energy_with_spin_orbit_eV_per_atom": 0.137, "band_gap_with_spin_orbit_eV": 0.0, "states_at_fermi_level_with_spin_orbit_per_eV_per_atom": 0.44, "dimensions_of_bonding": 3, "is_polar": false, "nearest_neighbours_Å": {"Ga–Ga": 2.82, "In–Ga": 3.01, "In–Sn": 3.21}, "neighbours": {"In": "4 Ga (1 at 3.01, 1 at 3.03 and 2 at 3.21 Å), 3 Sn (1 at 3.21 and 2 at 3.27 Å) and 4 In (2 at 3.35 and 2 at 3.39 Å)", "Ga": "6 Ga (2 at 2.82 and 4 at 3.09 Å), 4 In (1 at 3.01, 1 at 3.03 and 2 at 3.21 Å) and 1 Sn at 3.39 Å", "Sn": "9 In (3 at 3.21 and 6 at 3.27 Å) and 3 Ga at 3.39 Å [anticuboctahedron]"}, "lowest_mixture_of_other_formulas": [{"formula": "Ga", "share_of_atoms": 0.429}, {"formula": "In", "share_of_atoms": 0.429}, {"formula": "Sn", "share_of_atoms": 0.143}], "energy_above_that_mixture_meV_per_atom": 136, "lower_form_from_a_second_start": {"space_group": "P6_3/m", "cell": {"a": 9.397, "c": 4.353}, "sites": [["In", "6h", 0.434, 0.0738, 0.25], ["Ga", "6h", -0.005, 0.8147, 0.25], ["Sn", "2c", "1/3", "2/3", 0.25]]}}, "notes_on_the_results": {"notes": ["Started from a learned potential's guess instead, DFT relaxes the crystal into another form, with space group P6_3/m and 23.78 Å³ per atom, which is 20 meV per atom lower, and which the energy above the hull doesn't count.", "Neighbours in that form: In has 3 Ga (1 at 2.97 and 2 at 3.03 Å), 2 In at 3.15 Å and 3 Sn (2 at 3.18 and 1 at 3.45 Å). Ga has 6 Ga (4 at 2.77 and 2 at 2.98 Å) and 3 In (1 at 2.97 and 2 at 3.03 Å). Sn has 9 In (6 at 3.18 and 3 at 3.45 Å).", "The other values and the later notes are of the crystal, and not of that form.", "No moments survive from a start with parallel spins."]}, "run_times": {"relaxation_and_ground_state": ["The learned potential PET-MAD, first guess at the structure, which DFT may not use (14 atoms): 16 s on 4 vCPUs (AMD EPYC).", "r²SCAN single point, 4 runs (14 atoms): from 14 s (175 k-points, light settings) to 22 s (45 k-points, spin-polarised) on 4 vCPUs, summing to 66 s.", "r²SCAN single point, 3 runs (14 atoms): from 12 s (300 k-points) to 19 s (175 k-points, spin-polarised, light settings) on 16 vCPUs (Intel Xeon), summing to 43 s.", "r²SCAN relaxation, 6 runs (14 atoms): from 7 s (80 k-points, 4 steps) to 29 s (360 k-points, 5 steps) on 16 vCPUs, summing to 87 s.", "r²SCAN single point with band energies (14 atoms, 200 k-points, bands at 108 k-points): 22 s on 16 vCPUs (Intel Xeon).", "r²SCAN single point with density of states (14 atoms, 96 k-points, 768-point k-mesh for the density of states): 12 s on 16 vCPUs (Intel Xeon).", "r²SCAN+SOC single point with density of states (14 atoms, 96 k-points, 768-point k-mesh for the density of states): 42 s on 16 vCPUs (Intel Xeon).", "Together these used 60 vCPU-minutes."]}}